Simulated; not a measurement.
{"formula": "ZrSe", "space_group": "P-6m2", "property": "electron–phonon coupling and superconductivity", "method": {"name": "An attempt at harmonic phonons and their coupling to the electrons by linear response in r²SCAN, without spin–orbit coupling, and then at the isotropic Eliashberg equations, with an assumed μ* of 0.13, the conventional value (arXiv:cond-mat/9604124), which we take at the phonons' root mean square energy", "program": "dft"}, "notes": ["The DFT code relaxed the crystal again in r²SCAN, where its volume is the same. Linear response gave its harmonic phonons and their coupling to the electrons, on a mesh that stands for a supercell 14 Å wide. The electrons' smearing of 0.4 eV, with which the phonons were calculated, can hide a weak charge-density wave. For the sums over the Fermi surface, the phonons and their coupling were interpolated onto a much denser mesh."], "caution": "Some of these results are doubtful; see the notes after them.", "values": {"electron_phonon_coupling_lambda": null, "superconducting_temperature_K": null}, "structure": {"cell": {"a": 3.579, "c": 3.627}, "sites": [["Zr", "1a", 0, 0, 0], ["Se", "1d", "1/3", "2/3", 0.5]], "relaxed_in": "r²SCAN", "starting_structure": "a calculated one from the Materials Project"}, "ground_state": {"method": "r²SCAN", "program": "dft", "energy_above_hull_meV_per_atom": 0, "magnetic_order": "none"}, "notes_on_the_results": {"notes": ["No value is given. It is a semimetal or a poor metal, with a plasma energy of 1.0 eV in r²SCAN, whose few carriers depend too much on the functional and the mesh.", "The run's numbers follow all the same. They may be far off.", "Coupling: λ = 0.04, with 0.08 states per eV per atom at r²SCAN's Fermi level. The phonons that couple have a logarithmic mean of 8.2 meV and a root mean square of 15.8 meV, so λ⟨ω²⟩ = 9 meV². That product goes inversely as the mass of the atoms that move, so it weighs light atoms most, and compares the strength of scattering only between crystals of like masses. The highest phonon is 31.3 meV.", "Phonons under 7.6 meV give half of λ. By wavevector, the 1% of the zone that couples most strongly gives half. The three lowest of the 6 branches give 80%. By the atoms that move, Zr gives 0.02 and Se gives 0.02.", "Transition: the isotropic Eliashberg equations give none down to 0.1 K with an assumed repulsion of μ* = 0.13, or even 0.10.", "The coupling makes the electrons 1 + λ = 1.04 times as heavy, and with that their heat capacity over the temperature is γ = 0.41 mJ/(mol K²) per formula unit. The bands alone give a plasma energy of E = 1.0 eV and a Fermi speed of v = 0.31 × 10⁶ m/s, in the mean over directions. With no isotropic transition, no gap, penetration depth or coherence length is given.", "With an eighth of the points on the mesh for the Fermi surface, λ comes out 3% lower. The full mesh's density of states is within 3% of the converged one. The phonons' own mesh wasn't refined."], "on_the_method": {"known_error": "In our tests on 39 superconductors it gave 0.3 to 5.5 times the measured transition temperature, and typically 1.3 times, on 20 its λ was typically 1.5 times the value inferred from experiment, and a few metals that hardly superconduct, or don't, got transitions of up to 12 K. Those runs had passed the checks that this one failed."}}, "run_times": {"this_property": ["r²SCAN single point (2 atoms, 7×7×7 k-mesh): 3 s on 4 vCPUs (Intel Xeon 6975P-C).", "r²SCAN relaxation (2 atoms, 14×14×14 k-mesh, 2 steps): 12 s on 4 vCPUs (Intel Xeon 6975P-C).", "r²SCAN relaxation (2 atoms, 6,498 k-points, 2 steps): 5 s on 16 vCPUs (AMD EPYC).", "r²SCAN DFPT electron–phonon coupling with its ground state, Boltzmann resistivity and Eliashberg equations (2 atoms, 12×12×12 k-mesh, 4×4×4 q-mesh, 28×28×28 fine k- and q-mesh): 8.8 min on 16 vCPUs (Intel Xeon).", "Together these used 2.4 vCPU-hours."]}}